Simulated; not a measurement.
{"material": "amorphous C₅₂Si₂₅H₂₃ at 2.574 g/cm³", "nominal_atomic_percent": {"C": 52.0, "H": 23.0, "Si": 25.0}, "how_its_cells_were_made": "Learned potentials (NEPs) cooled 6 melts of about 122 atoms (starting temperature 3900 to 4000 K) at 8.5 to 35 K/ps, at the stated density. Of several coolings of each, the amorphous one of lowest energy was annealed by the learned potential PET-MAD. The amorphous ones were 5 from NEP89 and 1 from the NEP fitted to PBEsol. VASP, in r²SCAN+rVV10 without spin, then relaxed each glass's atoms at 0 K. Springs hindered gas molecules from forming while it was hot. The density is an input. So fast a quench leaves far more dangling bonds than a real film has, and the composition may really crystallise or unmix.", "cell": "Number 4 of 6. One cell's values scatter about the glass's.", "atoms_in_the_cell": {"C": 63, "H": 28, "Si": 30}, "structure": {"method": "A learned potential's quench, last relaxed in r²SCAN+rVV10 by our DFT code.", "cubic_cell_side_angstrom": 10.164, "positions_angstrom": {"C": [[0.8, 6.22, 5.48], [0.81, 2.29, 10.09], [2.23, 8.12, 0.52], [6.71, 9.12, 2.14], [5.52, 6.82, 5.52], [8.67, 0.65, 9.77], [8.83, 3.74, 0.01], [6.62, 4.68, 6.28], [8.59, 1.95, 2.36], [8.64, 3.27, 8.91], [0.63, 3.95, 6.46], [4.24, 4.22, 3.49], [7.55, 4.09, 0.63], [2.48, 7.12, 7.69], [5.37, 3.47, 0.76], [7.98, 5.69, 8.07], [0.97, 6.53, 3.14], [7.36, 1.5, 4.99], [1.1, 4.89, 5.37], [2.13, 9.92, 5.55], [5.54, 9.78, 7.38], [7.61, 6.23, 9.5], [9.57, 6.4, 3.0], [1.27, 7.23, 4.5], [0.87, 3.09, 3.6], [3.01, 3.43, 3.97], [7.11, 2.02, 2.0], [6.81, 5.94, 5.56], [1.72, 4.33, 4.1], [6.06, 0.84, 4.53], [1.93, 2.82, 9.3], [10.02, 6.62, 6.57], [4.15, 0.44, 1.9], [6.83, 5.18, 0.13], [7.48, 0.06, 9.61], [5.97, 8.11, 4.86], [3.61, 3.92, 7.29], [7.18, 4.57, 7.52], [3.67, 2.39, 7.12], [0.24, 2.58, 6.01], [2.2, 2.53, 2.99], [6.73, 3.1, 1.25], [4.04, 5.47, 0.34], [0.21, 2.27, 4.67], [0.05, 3.58, 0.57], [3.39, 8.94, 5.62], [4.95, 7.09, 6.9], [8.91, 5.03, 3.03], [10.03, 8.33, 9.19], [4.71, 9.06, 9.94], [1.89, 5.4, 3.04], [6.92, 2.15, 7.58], [2.32, 10.15, 8.45], [5.42, 4.93, 0.35], [9.15, 9.51, 4.13], [6.66, 7.4, 9.41], [4.11, 7.43, 2.67], [7.47, 3.32, 8.1], [9.99, 1.45, 6.96], [1.06, 0.96, 0.83], [3.61, 7.92, 6.98], [9.37, 7.41, 1.82], [1.79, 9.3, 2.97]], "H": [[4.79, 6.16, 7.44], [5.66, 6.99, 9.57], [4.55, 2.03, 6.59], [2.33, 6.17, 7.17], [3.72, 4.47, 6.35], [4.76, 6.31, 4.91], [7.88, 5.12, 2.69], [5.25, 2.96, 9.94], [6.07, 3.87, 5.81], [7.04, 8.26, 5.03], [2.29, 3.04, 2.01], [6.16, 2.36, 6.84], [5.05, 3.57, 3.16], [8.5, 9.14, 4.93], [7.08, 5.75, 4.53], [6.64, 6.49, 2.75], [4.65, 4.71, 4.37], [3.44, 4.55, 0.17], [9.18, 8.89, 8.81], [2.41, 0.67, 5.02], [9.16, 6.9, 3.89], [8.07, 9.76, 6.93], [4.36, 4.28, 8.0], [4.51, 3.2, 1.36], [8.84, 4.74, 4.09], [7.32, 2.61, 5.0], [2.84, 2.08, 6.47], [3.24, 2.89, 4.88]], "Si": [[6.38, 8.11, 7.68], [6.51, 8.9, 0.3], [6.23, 0.8, 8.57], [1.31, 9.5, 9.86], [9.71, 1.81, 8.78], [1.13, 10.14, 7.02], [8.1, 6.9, 6.64], [9.78, 5.13, 7.72], [9.32, 6.88, 0.06], [0.77, 9.07, 4.45], [0.8, 5.19, 9.91], [2.33, 0.81, 2.29], [3.96, 9.21, 8.24], [9.72, 3.5, 2.36], [0.71, 7.92, 7.57], [3.56, 5.62, 2.37], [8.57, 8.98, 2.39], [3.78, 8.74, 1.34], [5.92, 0.65, 2.72], [2.94, 8.07, 4.0], [8.15, 1.03, 6.61], [9.43, 0.62, 1.28], [5.9, 7.74, 3.06], [2.7, 6.64, 9.62], [5.21, 9.71, 5.52], [1.08, 7.93, 1.93], [3.11, 1.62, 8.75], [8.94, 1.21, 4.04], [4.59, 0.77, 0.1], [1.86, 3.98, 7.97]]}}, "density": {"method": "It's an input.", "g_per_cm3": 2.57}, "pressure": {"method": "The static pressure at that density, in r²SCAN+rVV10 by our DFT code.", "known_error": "It was within 1.5 GPa of VASP's in 19 films. It depends on the quench, and isn't a prediction of a deposited film's stress.", "gpa": 5.5}, "thermal_conductivity": {"method": "Calculated by the harmonic theory of Allen and Feldman, in r²SCAN+rVV10 without spin, by our plane-wave PAW DFT code. That relaxed the cell's atoms again at its volume, to 0.003 eV/Å, and found its force constants by perturbation theory, at 500 eV and the k-point (¼, ¼, ¼). They were interpolated to 4×4×4 wavevectors. The long-ranged forces of the Born charges are left out in this cell, where the filled and empty levels at that k-point, which may be a defect's, lie within 0.5 eV, and the levels there are smeared by 0.05 eV. A mode's diffusivity sums its couplings to the others by the heat flux, and we gave that sum's delta function a Gaussian's standard deviation of 2 meV, which is four spacings of the lower half of the modes. The modes have Bose–Einstein statistics, and the structure is frozen at every temperature. Anharmonicity, the long free paths of sound waves, any electrons' heat and a film's interfaces are left out.", "known_error": "It failed its check, and can read far too low. For 17 films of silicon nitride, silicon and carbon at room temperature, it gave a median 0.7 of the measured value, and 0.4 to 1.0 for eight in ten. It told them apart no better than one constant does. Hydrogenated silicon came out at a third of the measured value, and a bulk diamond-like carbon at under a tenth. Three carbon films read 0.8 to 1.5 at room temperature, and 0.4 to 0.9 at 100 K.", "cautions": ["Some of these results are doubtful; see the notes after them."], "at_300_k_w_per_m_k": 1.07, "along_x_y_and_z_at_300_k_w_per_m_k": [1.05, 1.08, 1.1], "by_temperature_w_per_m_k": {"100 K": 0.43, "150 K": 0.675, "200 K": 0.855, "250 K": 0.983, "300 K": 1.07, "400 K": 1.19, "500 K": 1.26, "600 K": 1.3}, "notes_on_the_results": {"cautions": ["In this cell, halving or doubling the Gaussian changes the value at 300 K by 10%.", "In this cell, halving or doubling the Gaussian changes the value at 100 K by 24%."]}}, "run_times": ["r²SCAN+rVV10 relaxation, perturbation theory and Allen–Feldman sums in our DFT code (121 atoms): 515 s on 16 vCPUs (AMD EPYC)."]}